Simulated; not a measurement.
{"material": "AlN with Sc on 37.5% of the cation sites, stress-free", "wanted": "its permittivity, stiffness and piezoelectric constants", "series": ["AlN with n Sc on cation sites, in a cell of 48 formula units, stress-free: the number n changes"], "method": "Plane-wave PAW DFT in our DFT code, at 0 K, in a neutral periodic cell of 48 formula units, Al30Sc18N48, with a smooth cutoff centred at 570 eV (510 in HSE06). Structures were searched with the learned potential PET-MAD, and relaxed on the forces of r²SCAN+rVV10. The cations are in one fixed quasi-random arrangement. The cell's a and c are relaxed, and it keeps its hexagonal shape. Values in r²SCAN, PBEsol, LDA and HSE06 are each relaxed again in that functional, on its own lattice. Gaps are between the last filled and the first empty level on four k-points that include Γ, after a search for lower electronic states. Optical permittivities and Born charges are by perturbation theory, on k-points that our DFT code refines. The ions' harmonic response, the stiffness and the Berry phases are by finite differences on the k-point (¼, ¼, ¼), and in HSE06 on those four points.", "definitions": "Permittivities are relative and at fixed strain, stiffnesses are at fixed field, and piezoelectric constants are the proper ones. All are those of one domain, with no part from moving walls, hopping defects or a change of phase. Axis 3 is c, from a cation to the anion that it bonds along c, and the tensors are averaged about it. d33f = e33/C33 and e31f = e31 − e33·C13/C33 are a clamped film's, kt² = e33²/(e33² + ε₀·ε33·C33), and the sound speed is the longitudinal one at open circuit. The effective polar frequency is that at which one vibration with all the Born charges' strength would give the ions' part of the permittivity. The shifts are means along axis 3, for a field or a strain along it, and linearity is tested only there. Coordinations are Hoppe's effective ones.", "known_errors": ["Mean errors of r²SCAN+rVV10 against measurements at room temperature, with marks that were set beforehand: undoped wurtzites' stiffness, 5% on 15 values (mark 10%); undoped wurtzites' piezoelectric constants, 17% on 6 values (mark 20%); undoped wurtzites' static permittivity, 8% on 5 values (mark 15%); AlScN's stiffness, 5% on 14 values (mark 10%) and 8% on 6 changes with doping (mark 50%); AlScN's piezoelectric constants e, 10% on 11 values (mark 20%) and 22% on 2 changes with doping (mark 50%); AlScN's piezoelectric constants d, 13% on 7 values (mark 30%); d33 in wurtzite alloys other than AlScN, 57% on 4 values (mark 30%), which misses; their gain in d33, 37% on 6 changes with doping (mark 50%); AlN alloys' coupling, 36% on 7 values (mark 30%) and 65% on 2 changes with doping (mark 50%), which misses; AlN alloys' sound speed, 6% on 5 values (mark 7%) and 20% on 3 changes with doping (mark 50%); AlN alloys' static permittivity, 19% on 8 values (mark 20%); wurtzites' optical permittivity, 12% on 11 values (mark 10%) and 37% on 5 changes with doping (mark 50%), which misses.", "For AlN and its alloys alone, the sizes were off by these amounts: static permittivity −35 to +15% (9 values); constants e −13 to +24% (14 values); constants d −22 to +28% (9 values); coupling −4 to +94% (7 values); stiffness −16 to +14% (19 values); optical permittivity −6 to −3% (3 values).", "Most alloys' measured values are films' or resonators', and laboratories differ by up to about half, so that error may not all be the method's. Strained films, GaN's piezoelectric constants and hosts other than AlN, GaN and ZnO weren't checked against measurements.", "Against denser k-meshes, in three alloys, the semilocal permittivities, stiffnesses and e33 moved by 0.2% at most, and the shears' e by under 2%.", "In 8 polar cells VASP, along our DFT code's patterns of shifts, differed on average by 12.6% in the ions' part of ε33, 1.2% in e33 and 0.3% in C33.", "In 12 nitride alloys, the standard deviation between two or three quasi-random arrangements was 0 to 8% in e33, 1 to 12% in d33f and 0 to 5% in ε33."], "phases": {"wurtzite": {"static_permittivity_33": {"r²SCAN+rVV10": 13.25, "r²SCAN": 13.18, "PBEsol": 14.35, "LDA": 14.28, "HSE06": 13.06}, "static_permittivity_11": {"r²SCAN+rVV10": 9.57, "r²SCAN": 9.62, "PBEsol": 10.14, "LDA": 9.95, "HSE06": 9.37}, "optical_permittivity_33": {"r²SCAN+rVV10": 5.31, "r²SCAN": 5.28, "PBEsol": 5.83, "LDA": 5.78, "HSE06": 5.03}, "optical_permittivity_11": {"r²SCAN+rVV10": 5.05, "r²SCAN": 5.03, "PBEsol": 5.49, "LDA": 5.46, "HSE06": 4.8}, "e33_C_per_m2": {"r²SCAN+rVV10": 2.6, "r²SCAN": 2.47, "PBEsol": 2.81, "LDA": 3.02, "HSE06": 2.6}, "e31_C_per_m2": {"r²SCAN+rVV10": -0.76, "r²SCAN": -0.72, "PBEsol": -0.79, "LDA": -0.84, "HSE06": -0.74}, "e15_C_per_m2": {"r²SCAN+rVV10": -0.24, "r²SCAN": -0.23, "PBEsol": -0.24, "LDA": -0.24, "HSE06": -0.23}, "d33_pm_per_V": {"r²SCAN+rVV10": 28.3, "r²SCAN": 24.8, "PBEsol": 39.8, "LDA": 47.1, "HSE06": 27.9}, "d31_pm_per_V": {"r²SCAN+rVV10": -10.2, "r²SCAN": -9.0, "PBEsol": -14.1, "LDA": -16.5, "HSE06": -10.0}, "d15_pm_per_V": {"r²SCAN+rVV10": -2.3, "r²SCAN": -2.3, "PBEsol": -2.4, "LDA": -2.4, "HSE06": -2.2}, "d33f_pm_per_V": {"r²SCAN+rVV10": 13.59, "r²SCAN": 12.53, "PBEsol": 16.85, "LDA": 18.22, "HSE06": 13.57}, "e31f_C_per_m2": {"r²SCAN+rVV10": -2.63, "r²SCAN": -2.4, "PBEsol": -3.07, "LDA": -3.48, "HSE06": -2.6}, "thickness_coupling_kt2_percent": {"r²SCAN+rVV10": 23.2, "r²SCAN": 21.0, "PBEsol": 27.1, "LDA": 30.3, "HSE06": 23.4}, "C33_GPa": {"r²SCAN+rVV10": 191, "r²SCAN": 197, "PBEsol": 167, "LDA": 166, "HSE06": 191}, "C11_GPa": {"r²SCAN+rVV10": 305, "r²SCAN": 304, "PBEsol": 289, "LDA": 304, "HSE06": 307}, "C12_GPa": {"r²SCAN+rVV10": 150, "r²SCAN": 146, "PBEsol": 149, "LDA": 160, "HSE06": 148}, "C13_GPa": {"r²SCAN+rVV10": 138, "r²SCAN": 134, "PBEsol": 136, "LDA": 145, "HSE06": 137}, "C44_GPa": {"r²SCAN+rVV10": 101, "r²SCAN": 100, "PBEsol": 97, "LDA": 102, "HSE06": 103}, "sound_speed_along_c_km_per_s": {"r²SCAN+rVV10": 8.56, "r²SCAN": 8.58, "PBEsol": 8.2, "LDA": 8.25, "HSE06": 8.57}, "gap_eV": {"r²SCAN+rVV10": 3.68, "r²SCAN": 3.73, "PBEsol": 3.17, "LDA": 3.1, "HSE06": 4.59}, "lattice_constants_A": {"r²SCAN+rVV10": [3.281, 5.001], "r²SCAN": [3.282, 5.024], "PBEsol": [3.289, 4.971], "LDA": [3.268, 4.907], "HSE06": [3.282, 5.003]}, "what_explains_them_in_r²SCAN+rVV10": {"c_over_a": 1.524, "mean_u": 0.3964, "least_and_most_buckling_of_a_column_A": [0.34, 0.62], "volume_per_cation_site_A3": 23.32, "density_g_per_cm3": 3.399, "by_element": {"Al": {"coordination": 4.0, "bond_A": 1.91, "bader_charge_e": 2.49, "born_charge_11_33_e": [2.65, 2.79], "shift_against_N_pm_per_MV_per_cm": 0.28, "shift_against_N_pm_per_percent_of_strain": 1.06}, "Sc": {"coordination": 4.0, "bond_A": 2.073, "bader_charge_e": 1.88, "born_charge_11_33_e": [3.0, 3.22], "shift_against_N_pm_per_MV_per_cm": 0.44, "shift_against_N_pm_per_percent_of_strain": 2.29}, "N": {"coordination": 3.8, "bond_A": 1.954, "bader_charge_e": -2.26, "born_charge_11_33_e": [-2.78, -2.95]}}, "largest_shear_stress_that_the_held_shape_leaves_GPa": 0.7, "effective_polar_frequency_11_33_per_cm": [609, 487], "ions'_part_of_the_permittivity_33": {"linear": 7.94, "between fields of ±1 MV/cm": 7.93}, "with_the_ions_clamped": {"e33_C_per_m2": -0.52, "C33_GPa": 351}, "ions'_part_of_e33_C_per_m2": {"linear": 3.12, "between strains of ±0.5%": 3.13}}}}, "changes": {"from": "AlN, stress-free", "the wurtzite phase's static permittivity along c": {"r²SCAN+rVV10": 4.1, "r²SCAN": 4.01, "PBEsol": 4.56, "LDA": 4.75, "HSE06": 3.91, "methods_agree_on_the_sign": "yes"}, "the wurtzite phase's e33, in C/m²": {"r²SCAN+rVV10": 1.09, "r²SCAN": 1.01, "PBEsol": 1.22, "LDA": 1.38, "HSE06": 1.07, "methods_agree_on_the_sign": "yes"}, "the wurtzite phase's d33 with its plane clamped, in pm/V": {"r²SCAN+rVV10": 9.67, "r²SCAN": 8.72, "PBEsol": 12.37, "LDA": 13.79, "HSE06": 9.55, "methods_agree_on_the_sign": "yes"}, "the wurtzite phase's thickness coupling kt², in %": {"r²SCAN+rVV10": 16.4, "r²SCAN": 14.6, "PBEsol": 19.5, "LDA": 22.4, "HSE06": 16.3, "methods_agree_on_the_sign": "yes"}, "the wurtzite phase's C33, in GPa": {"r²SCAN+rVV10": -193, "r²SCAN": -187, "PBEsol": -187, "LDA": -205, "HSE06": -190, "methods_agree_on_the_sign": "yes"}}, "r²SCAN+rVV10_structure_of_the_wurtzite_phase": {"cell_A": [[9.844, 0.0, 0.0], [0.0, 11.367, 0.0], [0.0, 0.0, 10.002]], "fractional_positions": {"Al": "0.9985 0.0065 0.9984; 0.1696 0.2466 0.9980; 0.9933 0.0055 0.5068; 0.1528 0.2535 0.5064; 0.9948 0.1692 0.7546; 0.1624 0.4137 0.7549; 0.9934 0.6704 0.2590; 0.1574 0.9209 0.2560; 0.9918 0.4954 0.5103; 0.9949 0.6682 0.7460; 0.1601 0.9202 0.7507; 0.3355 0.1700 0.2622; 0.5072 0.4074 0.2601; 0.5118 0.2485 0.4998; 0.3401 0.4945 0.0080; 0.5028 0.7480 0.0021; 0.5088 0.9242 0.2564; 0.5045 0.9127 0.7500; 0.8292 0.2490 0.9973; 0.6680 0.1622 0.2591; 0.6750 0.0023 0.5054; 0.8340 0.2490 0.5087; 0.6739 0.1643 0.7479; 0.8314 0.4139 0.7514; 0.6600 0.4969 0.9986; 0.8357 0.9175 0.2583; 0.6791 0.4991 0.5066; 0.8328 0.7489 0.5063; 0.6731 0.6670 0.7558; 0.8380 0.9205 0.7466", "Sc": "0.9980 0.1620 0.2445; 0.1618 0.4132 0.2393; 0.9961 0.4977 0.9840; 0.1593 0.7557 0.0004; 0.1567 0.7533 0.4929; 0.3325 0.0000 0.0028; 0.5020 0.2532 0.0020; 0.3333 0.0022 0.4854; 0.3308 0.1652 0.7340; 0.5055 0.4171 0.7386; 0.3358 0.6691 0.2373; 0.3294 0.4909 0.4880; 0.5118 0.7513 0.4980; 0.3319 0.6665 0.7530; 0.6708 0.0008 0.9945; 0.8288 0.4144 0.2487; 0.8339 0.7562 0.9929; 0.6714 0.6654 0.2419", "N": "0.9965 0.9895 0.1883; 0.1794 0.2382 0.1873; 0.9942 0.1668 0.4540; 0.1433 0.4104 0.4468; 0.9992 0.0062 0.6959; 0.1476 0.2560 0.6960; 0.9990 0.1723 0.9495; 0.1807 0.4094 0.9508; 0.9941 0.5160 0.1899; 0.1528 0.7581 0.2143; 0.9838 0.6559 0.4512; 0.1468 0.9290 0.4422; 0.9978 0.4991 0.7075; 0.1531 0.7571 0.7055; 0.9979 0.6676 0.9316; 0.1547 0.9288 0.9399; 0.3340 0.0019 0.2226; 0.5028 0.2429 0.2149; 0.3302 0.1871 0.4575; 0.5217 0.4110 0.4532; 0.3338 0.9830 0.6980; 0.5167 0.2410 0.6891; 0.3276 0.1702 0.9403; 0.4984 0.4258 0.9443; 0.3482 0.4869 0.2045; 0.5055 0.7684 0.1938; 0.3348 0.6680 0.4481; 0.5193 0.9260 0.4438; 0.3182 0.4927 0.6944; 0.5151 0.7502 0.7044; 0.3398 0.6598 0.9713; 0.5007 0.9036 0.9390; 0.6723 0.0015 0.2051; 0.8193 0.2419 0.1863; 0.6749 0.1646 0.4499; 0.8342 0.4107 0.4594; 0.6703 0.9992 0.6984; 0.8336 0.2496 0.6986; 0.6749 0.1715 0.9349; 0.8159 0.4089 0.9429; 0.6529 0.4904 0.1874; 0.8442 0.7601 0.2008; 0.6831 0.6576 0.4485; 0.8354 0.9161 0.4521; 0.6839 0.5091 0.6953; 0.8329 0.7540 0.7003; 0.6586 0.6592 0.9499; 0.8472 0.9278 0.9330"}}, "run_times": ["one phase's search with PET-MAD, and its r²SCAN+rVV10 relaxations in our DFT code (96 atoms): 213 s on 4 vCPUs (AMD EPYC).", "one phase's search with PET-MAD, and its r²SCAN+rVV10 relaxations in our DFT code (96 atoms): 142 s on 8 vCPUs (AMD EPYC).", "r²SCAN+rVV10 relaxations and responses to fields and strains, for 1 phase, in our DFT code (96 atoms): 949 s on 8 vCPUs (AMD EPYC).", "the phases relaxed again in r²SCAN, in our DFT code, with steps from PET-MAD (96 atoms): 43 s on 4 vCPUs (AMD EPYC).", "r²SCAN relaxations and responses to fields and strains, for 1 phase, in our DFT code (96 atoms): 562 s on 8 vCPUs (AMD EPYC).", "the phases relaxed again in PBEsol, in our DFT code, with steps from PET-MAD (96 atoms): 43 s on 4 vCPUs (AMD EPYC).", "PBEsol relaxations and responses to fields and strains, for 1 phase, in our DFT code (96 atoms): 444 s on 8 vCPUs (AMD EPYC).", "the phases relaxed again in LDA, in our DFT code, with steps from PET-MAD (96 atoms): 46 s on 4 vCPUs (AMD EPYC).", "LDA relaxations and responses to fields and strains, for 1 phase, in our DFT code (96 atoms): 405 s on 8 vCPUs (AMD EPYC).", "HSE06 relaxations and responses to fields and strains, for 1 phase, in our DFT code (96 atoms): 141 s on one H100."]}